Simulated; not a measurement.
{"formula": "SrTeO4", "space_group": "P2/c", "property": "effective masses", "method": {"name": "r²SCAN without spin–orbit coupling or phonons, as the bare bands' conductivity masses, averaged over each edge's carriers at 300 K", "program": "The DFT code and BoltzTraP2 26.3.1", "known_error": "We have no test on bands as narrow as its holes', whose masses depend strongly on the functional, and whose real carriers often hop as small polarons, while in our tests the electrons' masses of 12 semiconductors were 8% off HSE06's."}, "notes": ["A carrier's mass is the harmonic mean over directions.", "The distance to the next band is the least at one k-point, among the states within 0.1 eV of the edge.", "The remaining notes are on the crystal's structure and ground state.", "The gap in r²SCAN is typically 20 to 30% too narrow, by our tests."], "structure": {"cell": {"a": 5.471, "b": 6.084, "c": 5.274, "beta": 93.17}, "sites": [["Sr", "2e", 0, 0.1851, 0.25], ["Te", "2f", 0.5, 0.6529, 0.25], ["O", "4g", 0.2623, 0.1499, 0.6396], ["O", "4g", 0.3123, 0.4122, 0.0564]], "relaxed_in": "r²SCAN", "starting_structure": "a guess, made by putting other elements into another crystal's structure, and relaxing or resizing it with learned potentials"}, "values": {"electron_mass_mₑ": 0.58, "electron_masses_by_direction_mₑ": {"at 6° from c": 0.51, "along b": 0.59, "at 6° from the normal to the bc plane": 0.65}, "electron_density_of_states_mass_mₑ": 0.56, "effective_density_of_conduction_states_at_300_K_per_cm3": 1e+19, "conduction_bottom_at": "Γ", "distance_to_the_next_conduction_band_eV": 1.91, "hole_mass_mₑ": 3.0, "hole_masses_by_direction_mₑ": {"at 17° from [101]": 1.4, "at 19° from [10−1]": 5.5, "along b": 8.0}, "hole_density_of_states_mass_mₑ": 3.7, "effective_density_of_valence_states_at_300_K_per_cm3": 1.8e+20, "valence_top_at": "Γ", "distance_to_the_next_valence_band_eV": 0.03}, "ground_state": {"method": "r²SCAN", "program": "dft", "energy_above_hull_meV_per_atom": 69, "magnetic_order": "none"}, "notes_on_the_results": {"notes": ["The remaining notes are on the crystal's structure and ground state.", "The crystal lies 69 meV per atom above another structure of this formula, a measured one (COD 2020520) in space group Pbcn."]}, "run_times": {"this_property": ["r²SCAN single point with band energies (12 atoms, 54 k-points, bands at 93 k-points): 28 s on 4 vCPUs (Intel Xeon).", "r²SCAN single point with band energies, 4 runs (12 atoms, 54 k-points): from 8 s to 30 s (both of those: bands at 320 k-points) on 16 vCPUs (Intel Xeon), summing to 60 s.", "BoltzTraP2, band interpolation and Boltzmann transport (12 atoms, 4 bands, 612 irreducible k-points): 8 s on 4 vCPUs (AMD EPYC).", "Together these used 18 vCPU-minutes."]}}